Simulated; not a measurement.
{"material": "amorphous Ti₃₄La₈Te₅₈ oxide", "family": "optical oxide films and glasses", "design": {"base": "Te", "second": "Ti", "second_percent": 34, "third": "La", "third_percent": 8, "fourth": null, "fourth_percent": 0}, "nominal_atomic_percent": {"La": 2.7, "O": 66.22, "Te": 19.59, "Ti": 11.49}, "method": "The learned potential PET-MAD-S 1.6 cooled 6 melts of about 101 atoms (starting temperature 2800 to 3300 K) at 62 to 72 K/ps, with its pressure corrected to DFT's, to 45% of their starting temperature, and then to 300 K in a few ps. r²SCAN+rVV10 then relaxed each glass's atoms and volume at 0 K. Springs kept the hot anions from pairing. So fast a quench leaves more disorder than a real glass has, and the composition may really crystallise or unmix. VASP then calculated the cells in r²SCAN+rVV10 at one k-point, without spin. A cell counts as relaxed if no force is over 0.15 eV/Å. A learned potential proposes how the ions follow a strain or a field, and directions in which it slides are pinned. That can leave one cell's modulus a fifth too high. The moduli are Voigt's averages, an upper bound. Neighbours are counted within 1.32 times the cation's usual distance to its three nearest anions, and their means are over the cations. The mean bond length averages each kind of bond's median. The formation energy is from the elements' crystals and molecules, whose runs had their own cutoff and k-meshes, with no correction. The electrons' responses are plain r²SCAN's. The spectrum is of independent electrons on a finer mesh, with the empty bands raised by HSE06's shift. Tauc's line is fitted where α is 30,000 to 200,000 per cm, and no gap is given where it ends well below the cells' lowest transitions. The index is at 633 nm, from ε∞ in a finite field, with that spectrum's dispersion.", "check_against_measurements": {"summary": "Against measurements on dense films and bulk glasses of oxides and oxynitrides, this method's mean error, and its root-mean-square error in a change, were: density 1% low and 5% (45 cases); Young's modulus 18% low and 21% (29 cases); index 1% high and 3% (34 cases); dielectric constant κ 3% low and 37% (76 cases); Tauc gap 13% low and 23% (31 cases, and 1 with no value). Over amorphous materials of all sorts, they were 1% high and 2% for 50 bond lengths, and 1% high and 13% for 53 coordination numbers. No formation energy or thermal conductivity was compared.", "properties": {"density": {"bar": "met", "least_change_taken_as_resolved": "12%"}, "Young's modulus": {"bar": "missed, with an error in a change of 21% (23% among films), against a bar of 11% and 64% for predicting no change", "least_change_taken_as_resolved": "26%"}, "refractive index": {"bar": "missed, with an error in a change of 4.1% among films, against a bar of 3.5% and 19% for predicting no change", "least_change_taken_as_resolved": "7%"}, "dielectric constant κ": {"bar": "missed, with an error in a change of 37% (45% among films), against a bar of 15% and 90% for predicting no change", "least_change_taken_as_resolved": "57%"}, "Tauc gap": {"bar": "missed, with an error in a change of 23%, against a bar of 9% and 39% for predicting no change", "least_change_taken_as_resolved": "26%"}, "mean bond length": {"bar": "missed, with an error in a change of 2.7% among films, against a bar of 2% and 22% for predicting no change", "least_change_taken_as_resolved": "4%"}, "mean coordination number": {"bar": "missed, with an error in a change of 13% (15% among films), against a bar of 10% and 69% for predicting no change", "least_change_taken_as_resolved": "17%"}}}, "density_g_per_cm3": {"mean": 5.058, "standard_error": 0.06, "cells": 6}, "youngs_modulus_gpa": {"mean": 59.581, "standard_error": 2.678, "cells": 6}, "refractive_index": {"mean": 2.208, "standard_error": 0.029, "cells": 4}, "static_dielectric_constant": {"mean": 24.613, "standard_error": 2.475, "cells": 4}, "tauc_gap_ev": {"mean": 3.616, "standard_error": 0.073, "cells": 4}, "mean_coordination": {"mean": 4.727, "standard_error": 0.056, "cells": 6}, "mean_bond_length_angstrom": {"mean": 2.01, "standard_error": 0.011, "cells": 6}, "formation_energy_ev_per_atom": {"mean": -2.052, "standard_error": 0.017, "cells": 6}, "reuss_lower_bound_on_youngs_modulus_gpa": 54.619, "neighbours": {"La": {"O": {"number": 7.812, "median_distance_angstrom": 2.51}}, "O": {"La": {"number": 0.311, "median_distance_angstrom": 2.51}, "Te": {"number": 1.117, "median_distance_angstrom": 1.935}, "Ti": {"number": 0.983, "median_distance_angstrom": 1.937}}, "Te": {"O": {"number": 3.773, "median_distance_angstrom": 1.935}}, "Ti": {"O": {"number": 5.643, "median_distance_angstrom": 1.937}}}, "spectrum": {"note": "Near and below the gap it includes the defect states that so fast a quench leaves.", "photon_energy_ev": [2.6, 3.1, 3.6, 4.1, 4.6, 5.1, 5.6, 6.1, 6.6], "epsilon_2": [0.0, 0.0, 0.019, 0.524, 1.905, 3.603, 4.879, 5.46, 5.766]}, "notes_on_the_results": {"remarks": ["HSE06's highest filled and lowest empty levels at Γ, which may be a defect's, lie 3.95, 3.70, 3.72, 3.59 eV apart in the cells. It puts the six levels on each side of the gap 1.02 eV further apart, on average, than r²SCAN does.", "Tauc's line is fitted to the cells' mean r²SCAN spectrum of independent electrons, raised by that much, where α is 30,000 to 200,000 cm⁻¹. α first reaches 10,000 cm⁻¹ at 3.85 eV and 100,000 cm⁻¹ at 4.40 eV.", "The cells' own indices are 2.154, 2.172, 2.280, 2.226, and those cells' mean density is 5.039 g/cm³."]}, "run_times": ["melt and quench on the learned potential PET-MAD-S 1.6 (with VASP's single points, to correct its pressure), 6 runs (100 to 103 atoms): 4,311 to 7,974 s each on 4 vCPUs (AMD EPYC, Intel Xeon).", "r²SCAN+rVV10 relaxation in VASP, 6 runs (100 to 103 atoms): 629 to 5,669 s each on 16 vCPUs (AMD EPYC, Intel Xeon).", "r²SCAN response to a field in VASP, 4 runs (100 to 101 atoms): 2,897 to 5,255 s each on 16 vCPUs (AMD EPYC).", "r²SCAN+rVV10 force constants in VASP, 4 runs (100 to 101 atoms): 569 to 1,123 s each on 16 vCPUs (AMD EPYC).", "r²SCAN+rVV10 elastic constants in VASP, 6 runs (100 to 103 atoms): 907 to 2,845 s each on 16 vCPUs (AMD EPYC).", "HSE06 levels in VASP, 4 runs (100 to 101 atoms): 261 to 485 s each on 16 vCPUs (AMD EPYC).", "r²SCAN optical spectrum in VASP, 4 runs (100 to 101 atoms): 922 to 1,351 s each on 16 vCPUs (AMD EPYC)."]}